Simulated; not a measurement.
{"formula": "Rh6GaAl5", "space_group": "Cmmm", "property": "orbital make-up of the electronic states", "method": {"name": "r²SCAN, with Löwdin's projections of the states", "program": "our DFT code", "known_error": "In our tests on 61 crystals, our DFT code and VASP agreed within 0.05 eV on a centre and 1 point on a share nine times in ten, but another choice of orbitals often changes a share by 10 to 60% of itself, and typically moves a centre by 0.1 eV, or by 0.3 for an early metal's d and 0.7 for a metal's p."}, "notes": ["Our DFT code projects the states on free atoms' orbitals, made orthogonal by Löwdin's method, and our own script averages over energy, so counts and shares are approximate.", "A shell's centre is the mean energy of the middle 80% of its filled states, over all its element's atoms, and its marks are the means around their 10% and 90% points. Its count includes its share of the bonds, so a formally empty shell has one too.", "Energies are from the Fermi level, and states are counted down to −12 eV, or −17 for Ga 4s, Ga 4p and Al 3p. A shell may have gaps between its marks, so its centre is a mean and needn't be a level. Weight in a distant band can pull a mark far out, and the centre too.", "Densities of states are of both spins, and are converged to about 5%, except beside narrow peaks and in dips. Those at the Fermi level are averaged over about 0.1 eV, so beside a steep edge they take in its tail.", "The rest of the states lies in shells that aren't named, such as most elements' outer s, or in no orbital, as between the atoms. Most metals' empty p shells aren't projected on, so their neighbours' counts and shares take in part of that weight."], "structure": {"cell": {"a": 4.219, "b": 12.656, "c": 5.957}, "sites": [["Rh", "4k", 0, 0, 0.2506], ["Rh", "8n", 0, 0.3331, 0.2504], ["Ga", "2b", 0.5, 0, 0], ["Al", "2c", 0.5, 0, 0.5], ["Al", "4i", 0, 0.1676, 0], ["Al", "4j", 0, 0.1669, 0.5]], "relaxed_in": "r²SCAN", "starting_structure": "a calculated one from the Alexandria database"}, "values": {"filled_shells": {"Rh 4d": {"electrons_per_atom": 8.5, "centre_eV": -3.58, "lower_mark_eV": -6.0, "upper_mark_eV": -1.9}, "Ga 4s": {"electrons_per_atom": 0.9, "centre_eV": -8.59, "lower_mark_eV": -10.5, "upper_mark_eV": -5.5}, "Ga 4p": {"electrons_per_atom": 2.1, "centre_eV": -4.96, "lower_mark_eV": -8.3, "upper_mark_eV": -1.9}, "Al 3p": {"electrons_per_atom": 2.0, "centre_eV": -4.92, "lower_mark_eV": -8.4, "upper_mark_eV": -1.9}}, "states_at_the_fermi_level_per_eV_per_atom": 0.24, "mean_states_per_eV_per_atom_in_ranges_from_the_fermi_level": {"−1.5 to 0 eV": 0.19, "−0.3 to 0 eV": 0.19, "0 to 0.3 eV": 0.42, "0 to 1.5 eV": 0.42}, "shares_at_the_fermi_level_percent": {"Rh 4d": 64, "Al 3p": 23, "Ga 4p": 5, "the rest": 7}, "states_at_the_fermi_level_per_eV_per_atom_of_its_element": {"Rh 4d": 0.31, "Ga 4s": 0.006, "Ga 4p": 0.14, "Al 3p": 0.13}}, "ground_state": {"method": "r²SCAN", "program": "our DFT code", "energy_above_hull_meV_per_atom": 1, "magnetic_order": "none"}, "notes_on_the_results": {"notes": ["Within 1.5 eV of the Fermi level the density of states, per eV and atom and averaged over about 0.1 eV, is highest (0.71) at +0.35 eV. It stays above half of that from +0.12 to +0.97 eV. Within 1.5 eV of the Fermi level it is lowest (0.14) at −0.45 eV."]}, "run_times": {"this_property": ["Our DFT code, r²SCAN single point with density of states (12 atoms, 486 k-points, 2,816-point k-mesh for the density of states): 35 s on 16 vCPUs (AMD EPYC)."]}}